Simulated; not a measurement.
{"material": "amorphous Si₇₈B₁₂Al₁₀ oxynitride with 16% N", "family": "silicate glasses and oxynitrides", "design": {"base": "Si", "second": "B", "second_percent": 12, "third": "Al", "third_percent": 10, "fourth": null, "fourth_percent": 0, "nitrogen": 16}, "nominal_atomic_percent": {"Al": 3.64, "B": 4.36, "N": 10.18, "O": 53.45, "Si": 28.36}, "method": "One cell of this glass, which learned potentials quenched from the melt and DFT then relaxed. One cell's values scatter about the glass's. Springs kept the hot anions from pairing. So fast a quench leaves more disorder than a real glass has, and the composition may really crystallise or unmix. VASP then calculated the cells in r²SCAN+rVV10 at one k-point, without spin. A cell counts as relaxed if no force is over 0.15 eV/Å. A learned potential proposes how the ions follow a strain or a field, and directions in which it slides are pinned. That can leave one cell's modulus a fifth too high. The moduli are Voigt's averages, an upper bound. Neighbours are counted within 1.32 times the cation's usual distance to its three nearest anions, and their means are over the cations. The mean bond length averages each kind of bond's median. The formation energy is from the elements' crystals and molecules, whose runs had their own cutoff and k-meshes, with no correction. The electrons' responses are plain r²SCAN's. The spectrum is of independent electrons on a finer mesh, with the empty bands raised by HSE06's shift. Tauc's line is fitted where α is 30,000 to 200,000 per cm, and no gap is given where it ends well below the cells' lowest transitions. The index is at 633 nm, from ε∞ in a finite field, with that spectrum's dispersion.", "check_against_measurements": {"summary": "Against measurements on dense films and bulk glasses of oxides and oxynitrides, this method's mean error, and its root-mean-square error in a change, were: density 1% low and 5% (45 cases); Young's modulus 18% low and 21% (29 cases); index 1% high and 3% (34 cases); dielectric constant κ 3% low and 37% (76 cases); Tauc gap 13% low and 23% (31 cases, and 1 with no value). Over amorphous materials of all sorts, they were 1% high and 2% for 50 bond lengths, and 1% high and 13% for 53 coordination numbers. No formation energy or thermal conductivity was compared.", "properties": {"density": {"bar": "met", "least_change_taken_as_resolved": "12%"}, "Young's modulus": {"bar": "missed, with an error in a change of 21% (23% among films), against a bar of 11% and 64% for predicting no change", "least_change_taken_as_resolved": "26%"}, "refractive index": {"bar": "missed, with an error in a change of 4.1% among films, against a bar of 3.5% and 19% for predicting no change", "least_change_taken_as_resolved": "7%"}, "dielectric constant κ": {"bar": "missed, with an error in a change of 37% (45% among films), against a bar of 15% and 90% for predicting no change", "least_change_taken_as_resolved": "57%"}, "Tauc gap": {"bar": "missed, with an error in a change of 23%, against a bar of 9% and 39% for predicting no change", "least_change_taken_as_resolved": "26%"}, "mean bond length": {"bar": "missed, with an error in a change of 2.7% among films, against a bar of 2% and 22% for predicting no change", "least_change_taken_as_resolved": "4%"}, "mean coordination number": {"bar": "missed, with an error in a change of 13% (15% among films), against a bar of 10% and 69% for predicting no change", "least_change_taken_as_resolved": "17%"}}}, "caution": "Some of these results are doubtful; see the notes after them.", "atoms_in_the_cell": {"Al": 4, "B": 4, "N": 10, "O": 53, "Si": 28}, "density_g_per_cm3": 2.189, "youngs_modulus_gpa": 68.56, "mean_coordination": 3.889, "mean_bond_length_angstrom": 1.649, "formation_energy_ev_per_atom": -2.547, "static_dielectric_constant": 4.227, "refractive_index": 1.514, "tauc_gap_ev": 6.514, "bulk_modulus_gpa": 41.857, "shear_modulus_gpa": 27.938, "electronic_dielectric_constant": 2.261, "hse06_gap_between_levels_at_gamma_ev": 5.428, "failures": [], "structure_from_the_learned_potential": {"cubic_cell_side_angstrom": 11.345, "positions_angstrom": {"Al": [[3.161, 7.066, 9.075], [1.94, 8.622, 1.452], [2.856, 0.202, 10.637], [7.041, 5.428, 5.33]], "B": [[5.335, 5.99, 7.426], [7.3, 2.77, 4.462], [9.12, 3.57, 1.491], [9.471, 9.75, 2.612]], "N": [[10.133, 7.925, 6.097], [11.104, 1.449, 9.197], [1.863, 10.922, 9.029], [2.741, 9.7, 11.228], [4.913, 11.227, 2.627], [9.386, 10.073, 1.364], [5.642, 9.694, 0.36], [0.018, 10.13, 10.53], [1.914, 1.818, 10.88], [8.157, 9.873, 7.429]], "O": [[8.795, 7.162, 7.885], [9.722, 0.443, 5.831], [6.735, 3.985, 4.45], [8.725, 1.068, 8.166], [0.714, 9.268, 4.915], [0.697, 4.929, 3.435], [5.583, 2.492, 1.75], [6.731, 10.864, 9.471], [11.171, 0.757, 1.037], [6.904, 3.389, 10.836], [2.383, 0.612, 1.749], [3.003, 9.169, 6.267], [2.379, 1.91, 8.158], [9.942, 3.817, 2.519], [11.098, 5.633, 7.418], [6.351, 8.866, 3.052], [9.049, 3.457, 9.183], [4.127, 7.479, 10.513], [5.445, 9.22, 7.842], [8.568, 2.598, 4.912], [9.59, 7.583, 10.598], [8.768, 5.547, 5.83], [2.651, 10.658, 4.057], [6.6, 1.642, 4.059], [1.823, 7.155, 2.382], [8.166, 2.615, 1.655], [10.259, 2.771, 6.925], [4.53, 0.51, 10.455], [10.628, 10.503, 7.928], [6.899, 0.812, 0.294], [3.974, 8.653, 1.788], [2.23, 5.676, 8.698], [9.627, 9.445, 3.873], [0.973, 7.889, 11.22], [10.932, 6.26, 1.283], [1.603, 0.047, 6.338], [11.228, 5.838, 9.991], [6.273, 5.285, 6.975], [0.695, 3.705, 8.99], [7.867, 5.693, 9.867], [5.309, 9.416, 5.304], [7.649, 8.319, 5.42], [10.878, 7.171, 3.69], [5.998, 6.71, 4.653], [0.671, 9.723, 1.844], [9.206, 4.292, 0.326], [1.951, 8.294, 8.896], [3.849, 1.795, 3.663], [1.011, 2.821, 2.06], [11.131, 2.487, 4.446], [7.254, 8.282, 9.465], [4.453, 6.739, 7.882], [4.068, 11.29, 7.166]], "Si": [[6.864, 9.586, 8.556], [8.412, 7.176, 9.573], [6.254, 8.291, 4.582], [0.482, 6.35, 2.666], [5.918, 11.164, 10.837], [1.963, 10.108, 5.409], [1.228, 1.58, 1.065], [0.032, 3.478, 3.161], [4.476, 9.777, 6.651], [1.278, 2.265, 9.365], [9.851, 6.318, 6.706], [9.946, 2.06, 5.493], [8.642, 8.47, 6.645], [10.96, 10.478, 0.853], [5.359, 1.53, 3.049], [3.299, 0.367, 3.054], [10.736, 8.451, 4.605], [0.117, 11.141, 9.176], [1.49, 9.228, 10.117], [9.82, 2.266, 8.416], [5.331, 9.682, 2.075], [11.0, 6.902, 11.155], [0.709, 5.273, 8.732], [6.846, 2.347, 0.751], [4.195, 8.796, 0.065], [8.245, 4.191, 10.367], [9.288, 11.173, 7.293], [2.539, 0.372, 7.644]]}}, "structure_relaxed_by_dft": {"cubic_cell_side_angstrom": 11.347, "positions_angstrom": {"Al": [[3.166, 7.077, 9.059], [1.929, 8.635, 1.449], [2.85, 0.198, 10.642], [7.051, 5.425, 5.335]], "B": [[5.336, 5.996, 7.415], [7.312, 2.766, 4.457], [9.124, 3.569, 1.497], [9.465, 9.781, 2.637]], "N": [[10.137, 7.93, 6.103], [11.109, 1.454, 9.194], [1.854, 10.919, 9.033], [2.732, 9.707, 11.231], [4.909, 11.222, 2.629], [9.379, 10.107, 1.39], [5.64, 9.699, 0.359], [0.019, 10.144, 10.543], [1.916, 1.814, 10.882], [8.16, 9.878, 7.431]], "O": [[8.808, 7.166, 7.895], [9.74, 0.442, 5.835], [6.751, 3.984, 4.453], [8.725, 1.07, 8.168], [0.72, 9.253, 4.913], [0.701, 4.935, 3.442], [5.57, 2.486, 1.75], [6.733, 10.867, 9.468], [11.179, 0.766, 1.041], [6.909, 3.382, 10.84], [2.389, 0.605, 1.743], [3.008, 9.159, 6.262], [2.374, 1.902, 8.16], [9.961, 3.801, 2.518], [11.107, 5.632, 7.418], [6.356, 8.862, 3.045], [9.062, 3.466, 9.187], [4.119, 7.497, 10.501], [5.448, 9.222, 7.839], [8.587, 2.58, 4.886], [9.586, 7.575, 10.606], [8.774, 5.554, 5.836], [2.646, 10.652, 4.054], [6.599, 1.636, 4.06], [1.819, 7.175, 2.392], [8.157, 2.625, 1.667], [10.254, 2.778, 6.924], [4.524, 0.49, 10.446], [10.625, 10.501, 7.935], [6.896, 0.81, 0.3], [3.964, 8.666, 1.788], [2.241, 5.68, 8.696], [9.629, 9.463, 3.895], [0.969, 7.901, 11.227], [10.946, 6.253, 1.282], [1.599, 0.034, 6.339], [11.24, 5.846, 9.99], [6.283, 5.294, 6.976], [0.699, 3.71, 8.996], [7.861, 5.689, 9.869], [5.313, 9.424, 5.297], [7.656, 8.333, 5.414], [10.864, 7.172, 3.685], [6.007, 6.711, 4.67], [0.652, 9.725, 1.849], [9.21, 4.293, 0.329], [1.945, 8.297, 8.89], [3.841, 1.781, 3.671], [1.028, 2.822, 2.067], [11.154, 2.487, 4.453], [7.247, 8.277, 9.457], [4.452, 6.751, 7.861], [4.061, 11.286, 7.165]], "Si": [[6.869, 9.59, 8.553], [8.406, 7.173, 9.576], [6.258, 8.292, 4.58], [0.483, 6.356, 2.671], [5.922, 11.164, 10.835], [1.963, 10.097, 5.408], [1.236, 1.583, 1.067], [0.047, 3.477, 3.166], [4.48, 9.777, 6.646], [1.279, 2.271, 9.37], [9.859, 6.325, 6.708], [9.958, 2.059, 5.491], [8.644, 8.476, 6.646], [10.943, 10.489, 0.859], [5.356, 1.523, 3.054], [3.299, 0.356, 3.052], [10.732, 8.451, 4.606], [0.107, 11.145, 9.182], [1.485, 9.234, 10.111], [9.823, 2.269, 8.416], [5.333, 9.679, 2.073], [11.004, 6.905, 11.158], [0.717, 5.277, 8.732], [6.842, 2.346, 0.759], [4.192, 8.807, 0.063], [8.248, 4.19, 10.372], [9.289, 11.177, 7.294], [2.532, 0.362, 7.648]]}}, "notes_on_the_results": {"known_limit": "Over the 6 cells of amorphous Si₇₈B₁₂Al₁₀ oxynitride with 16% N, 4 of the 26 B atoms have only two neighbours. The learned potential's fast quench often leaves such atoms, so boron's coordination here, and the properties that depend on it, needn't be a real glass's."}, "run_times": ["melt and quench on the learned potential PET-MAD-S 1.6 (with VASP's single points, to correct its pressure), 6 runs (99 atoms): 3,047 to 6,303 s each on 4 vCPUs (AMD EPYC, Intel Xeon).", "r²SCAN+rVV10 relaxation in VASP, 6 runs (99 atoms): 192 to 398 s each on 16 vCPUs (AMD EPYC, Intel Xeon).", "r²SCAN response to a field in VASP, 4 runs (99 atoms): 601 to 1,418 s each on 16 vCPUs (AMD EPYC, Intel Xeon).", "r²SCAN response to a field in VASP (again, by damped steps, as the Born charges had missed their sum rule), 3 runs (99 atoms): 1,471 to 1,995 s each on 16 vCPUs (AMD EPYC, Intel Xeon).", "r²SCAN+rVV10 force constants in VASP, 4 runs (99 atoms): 448 to 812 s each on 16 vCPUs (AMD EPYC, Intel Xeon).", "r²SCAN+rVV10 elastic constants in VASP, 6 runs (99 atoms): 485 to 798 s each on 16 vCPUs (AMD EPYC, Intel Xeon).", "HSE06 levels in VASP, 4 runs (99 atoms): 105 to 189 s each on 16 vCPUs (AMD EPYC, Intel Xeon).", "r²SCAN optical spectrum in VASP, 4 runs (99 atoms): 301 to 621 s each on 16 vCPUs (AMD EPYC)."]}